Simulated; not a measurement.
{"formula": "PbZrO3", "space_group": "Amm2", "property": "core-level shift in X-ray photoemission", "of": {"line": "O 1s", "reference": "IrO₂, in space group 136"}, "method": {"name": "r²SCAN without spin–orbit coupling, with a core electron taken out of one atom in a supercell of 40 atoms, and the valence electrons relaxed (ΔSCF). Our own script subtracts the reference crystal's result", "program": "VASP 6.6.1, with our DFT code and pydefect 0.10.1 for a charged supercell's images", "known_error": "In our tests on 16 lines of oxides with a gap, 11 shifts were 0.4 to 1.5 eV above the measured ones, by 1.1 on average, and the others, which were Ti's and those of the narrow-gap Bi₂O₂Se, were up to 0.8 below them."}, "notes": ["The hole leaves the supercell charged. The screening part includes a correction of +0.45 eV for its periodic images, with the electrons' permittivity of 5.3 to 5.7 that our DFT code gives in r²SCAN.", "Counted from the valence band's top, as the known error's measurements of such crystals are too, a shift tells as much of that top as of the atom's charge. Counted from the Fermi level, as most spectra are, the line would lie higher by up to that top's real distance from the conduction band. The top is r²SCAN's, whose error differs between kinds of state, so a small shift between two crystals with unlike tops may be the functional's.", "The sites of O are numbered as the structure lists them, and a value without a site is the mean over its atoms.", "A positive shift is a higher binding energy than the reference's. The initial-state part is from the level's depth in the ground state, and the screening part is positive where the hole is screened less well than in the reference. Satellites, vibrations and surfaces are left out.", "The level's depth is from the crystal's own cell, and the screening part from two runs of the supercell with the same settings, with the hole and without. There the hole's atom is a species of its own, and the others may have softer PAW files.", "The reference was calculated at its measured structure.", "The remaining notes are on the crystal's structure and ground state.", "A real form can lie above another if it is made at high pressure or temperature. DFT can also misrank two forms, as r²SCAN puts rutile above anatase, and hcp Co above bcc.", "The gap in r²SCAN is typically 20 to 30% too narrow, by our tests.", "With spin–orbit coupling a gap in r²SCAN is usually too narrow, so it needn't be nearer the real one than the gap without."], "caution": "The crystal's structure or ground state is in some doubt; see the notes after the results.", "values": {"binding_energy_from_the_valence_band_top_eV": 527.82, "binding_energy_shift_eV": -2.18, "initial_state_part_eV": -3.28, "screening_part_eV": 1.1, "binding_energy_from_the_valence_band_top_by_site_eV": {"O1": 528.05, "O2": 527.71}, "binding_energy_shift_by_site_eV": {"O1": -1.95, "O2": -2.29}, "initial_state_part_by_site_eV": {"O1": -3.08, "O2": -3.37}, "screening_part_by_site_eV": {"O1": 1.13, "O2": 1.09}, "counted_from": "the valence band's top", "reference_counted_from": "the Fermi level"}, "structure": {"cell": {"a": 4.134, "b": 5.894, "c": 6.024}, "sites": [["Pb", "2a", 0, 0, 0], ["Zr", "2b", 0.5, 0, 0.4408], ["O", "2a", 0, 0, 0.389], ["O", "4e", 0.5, 0.2342, 0.1516]], "relaxed_in": "r²SCAN", "starting_structure": "a calculated one from the Materials Project"}, "ground_state": {"method": "r²SCAN", "program": "our DFT code", "energy_above_hull_meV_per_atom": 41, "magnetic_order": "none"}, "notes_on_the_results": {"notes": ["The remaining notes are on the crystal's structure and ground state.", "Another structure of this formula, a measured one (COD 2003071) in space group Pbam, lies 8 meV per atom below the crystal."]}, "run_times": {"this_property": ["Our DFT code, r²SCAN DFPT permittivity and Born charges with their ground state (5 atoms, 128 k-points, further k-points of its own for the field's response): 14 s on 4 vCPUs (AMD EPYC).", "pydefect, image-charge correction: 2 s on 4 vCPUs (AMD EPYC).", "Its runs, timed or not, include those on its reference."]}}